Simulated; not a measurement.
{"formula": "C2H12N6O6S2Zn", "space_group": "Fdd2", "property": "surface energy and band edges", "of": {"face": "(1 1 1)", "terminations": ["O, with O at 0.39 Å and Zn at 0.97 Å beneath it as cut", "2 H, with H at 0.11 Å beneath it as cut"]}, "method": {"name": "r²SCAN+rVV10 on a slab", "program": "dft"}, "notes": ["The cut breaks 1.3 Zn–O (1.95 Å) bonds per nm², besides 7.7 H···O (1.94 to 2.10 Å) hydrogen bonds, for the two new faces together.", "The slab's two sides differ, so its energy and stress are their means, and any pair of numbers is in the order of the terminations.", "The slab is bare and stoichiometric. A learned potential (PET-OMat) chose its cut.", "The remaining notes are on the crystal's structure and ground state.", "The gap in r²SCAN+rVV10 is typically 20 to 30% too narrow, by our tests."], "caution": "Some of these results are doubtful; see the notes after them.", "structure": {"cell": {"a": 11.853, "b": 14.313, "c": 14.194}, "sites": [["Zn", "8a", 0, 0, 0.0019], ["C", "16b", 0.118, 0.1147, 0.5629], ["O", "16b", 0.0379, 0.0932, 0.0964], ["O", "16b", 0.0998, 0.2247, 0.0009], ["O", "16b", 0.1195, 0.2272, 0.1717], ["N", "16b", 0.0405, 0.1144, 0.6307], ["N", "16b", 0.0554, 0.2966, 0.8103], ["N", "16b", 0.1195, 0.1822, 0.4987], ["H", "16b", 0.0156, 0.3325, 0.1366], ["H", "16b", -0.0013, 0.2928, 0.7569], ["H", "16b", 0.0511, 0.0695, 0.6851], ["H", "16b", 0.0608, 0.2444, 0.858], ["H", "16b", 0.0531, 0.227, 0.4962], ["H", "16b", 0.076, 0.4277, 0.6938], ["S", "16b", 0.115, 0.4142, 0.332]], "relaxed_in": "r²SCAN+rVV10", "starting_structure": "a measured one from the Crystallography Open Database", "slab": {"atoms": 174, "thickness_A": 23.0, "surface_cell": {"a": 9.25, "b": 9.29, "gamma": 114.1}}}, "values": {"mean_surface_energy_J_per_m2": null, "ionisation_energy_eV": null, "electron_affinity_eV": null}, "ground_state": {"method": "r²SCAN+rVV10", "program": "dft", "energy_above_hull_meV_per_atom": 83, "magnetic_order": "none"}, "notes_on_the_results": {"notes": ["As cut, the slab has an electric field inside, from a polar cut or from charge that passes between its sides, and it wasn't relaxed. Another termination of this face needn't have one. Such a field tilts a slab's levels, and makes its energy depend on its thickness. So its figures are unreliable, and none is given as a value."], "on_the_method": {"known_error": "None applies, since it gives no value."}}, "run_times": {"this_property": ["The learned potential PET-OMat, first guess at the structure, which DFT may not use (58 atoms): 21 s on 4 vCPUs (AMD EPYC).", "The learned potential PET-OMat, screening and relaxations of candidate slabs, 6 runs: from 6 s (at most 128 atoms) to 17 min (at most 200 atoms, 6 faces) on 16 vCPUs (AMD EPYC), summing to 54 min.", "r²SCAN+rVV10 relaxation in a fixed cell, 5 runs (4 k-points, cell with vacuum): from 76 s (116 atoms, 9 steps) to 7.6 min (116 atoms, 21 steps) on 16 vCPUs, summing to 21 min.", "r²SCAN+rVV10 single point, 18 runs: from 13 s (58 atoms, 20 k-points) to 17 min (174 atoms, 36 k-points, cell with vacuum) on 16 vCPUs, summing to 53 min.", "r²SCAN+rVV10 single point with band energies, 3 runs: from 20 s (58 atoms, 16 k-points, bands at 1 k-point) to 5.2 min (174 atoms, 9 k-points, bands at 14 k-points, cell with vacuum) on 16 vCPUs (Intel Xeon), summing to 7.5 min.", "r²SCAN+rVV10 single point with band energies (58 atoms, 2×2×2 k-mesh, bands at 1 k-point): 22 s on 4 vCPUs (Intel Xeon).", "HSE06 single point with band energies (58 atoms, 2×2×2 k-mesh, bands at 1 k-point): 42 s on 16 vCPUs (AMD EPYC).", "HSE06 single point (116 atoms, 4 k-points, cell with vacuum): 85 s on 16 vCPUs (AMD EPYC).", "Together these used 37 vCPU-hours.", "These runs were for 6 cuts of its faces together."]}}